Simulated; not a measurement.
{"formula": "CsTlCu2I4", "space_group": "I222", "property": "Bader charges", "method": {"name": "r²SCAN+rVV10, with Bader's analysis of the density", "program": "our DFT code", "known_error": "In our tests on over 100 crystals, our DFT code's and VASP's mean charges of an element differed by 0.01 e in the median, and by about 0.3 e at most, in perchlorates, where our DFT code's match a calculation with all the electrons."}, "notes": ["A Bader charge is not an oxidation state: in a salt it's usually smaller, and in an alloy it also counts how the atoms share the space.", "Our own script averages the atoms' charges, and gives any maximum of the density on a bond between two like atoms of a non-metal or metalloid to those atoms.", "The values leave out spin–orbit coupling.", "The remaining notes are on the crystal's structure and ground state.", "r²SCAN binds monovalent Cu in halides too weakly against divalent Cu and the metal, by 0.3 to 0.5 eV for each Cu atom in our tests against measurement. So it makes the real CuCl, CuBr and CuI unstable, and halides with less Cu too stable.", "r²SCAN+rVV10 puts Cu's and Ag's filled d levels too high, so such a compound's gap is typically 1 to 2 eV too narrow, and can close.", "With spin–orbit coupling a gap in r²SCAN+rVV10 is usually too narrow, so it needn't be nearer the real one than the gap without."], "structure": {"cell": {"a": 8.341, "b": 8.48, "c": 8.818}, "sites": [["Cs", "2a", 0, 0, 0], ["Tl", "2d", 0, 0.5, 0], ["Cu", "4h", 0.5, 0.3508, 0], ["I", "8k", 0.2044, 0.2129, 0.3135]], "relaxed_in": "r²SCAN+rVV10", "starting_structure": "a calculated one from the Alexandria database"}, "values": {"mean_charges_e": {"Cs": 0.8, "Tl": 0.62, "Cu": 0.31, "I": -0.51}, "mean_basin_volumes_Å3": {"Cs": 36.5, "Tl": 34.4, "Cu": 19.9, "I": 48.0}}, "ground_state": {"method": "r²SCAN+rVV10", "program": "our DFT code", "energy_above_hull_meV_per_atom": 100, "magnetic_order": "none"}, "notes_on_the_results": {"notes": ["The basins leave out 3% of the cell, where the density is under 0.001 electrons per bohr³."]}, "run_times": {"this_property": ["Our DFT code, r²SCAN+rVV10 single point with Bader charges (8 atoms, 5×5×5 k-mesh): 56 s on 4 vCPUs (Intel Xeon)."]}}